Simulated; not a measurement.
{"formula": "Zr3TiN", "space_group": "Pm-3m", "property": "orbital make-up of the electronic states", "method": {"name": "r²SCAN, with Löwdin's projections of the states", "program": "our DFT code", "known_error": "In our tests on 61 crystals, our DFT code and VASP agreed within 0.05 eV on a centre and 1 point on a share nine times in ten, but another choice of orbitals often changes a share by 10 to 60% of itself, and typically moves a centre by 0.1 eV, or by 0.3 for an early metal's d and 0.7 for a metal's p."}, "notes": ["Our DFT code projects the states on free atoms' orbitals, made orthogonal by Löwdin's method, and our own script averages over energy, so counts and shares are approximate.", "A shell's centre is the mean energy of the middle 80% of its filled states, over all its element's atoms, and its marks are the means around their 10% and 90% points. Its count includes its share of the bonds, so a formally empty shell has one too.", "What a shell has below the lowest energy that is counted, as in the 2s bands of N, O and F, is left out, so its count can be short.", "Energies are from the Fermi level, and states are counted down to −12 eV. A shell may have gaps between its marks, so its centre is a mean and needn't be a level. Weight in a distant band can pull a mark far out, and the centre too.", "Densities of states are of both spins, and are converged to about 5%, except beside narrow peaks and in dips. Those at the Fermi level are averaged over about 0.1 eV, so beside a steep edge they take in its tail.", "The rest of the states lies in shells that aren't named, such as most elements' outer s, or in no orbital, as between the atoms. Most metals' empty p shells aren't projected on, so their neighbours' counts and shares take in part of that weight.", "The remaining notes are on the crystal's structure and ground state.", "r²SCAN can give a metal moments that are too large, or that the real one lacks, and can choose the wrong order."], "structure": {"cell": {"a": 4.505}, "sites": [["Zr", "3c", 0, 0.5, 0.5], ["Ti", "1a", 0, 0, 0], ["N", "1b", 0.5, 0.5, 0.5]], "relaxed_in": "r²SCAN", "starting_structure": "a calculated one from the Alexandria database"}, "values": {"filled_shells": {"Zr 4d": {"electrons_per_atom": 2.9, "centre_eV": -1.74, "lower_mark_eV": -4.8, "upper_mark_eV": -0.4}, "Ti 3d": {"electrons_per_atom": 2.7, "centre_eV": -0.91, "lower_mark_eV": -2.0, "upper_mark_eV": -0.2}, "N 2p": {"electrons_per_atom": 4.1, "centre_eV": -4.64, "lower_mark_eV": -5.8, "upper_mark_eV": -3.0}}, "states_at_the_fermi_level_per_eV_per_atom": 0.58, "mean_states_per_eV_per_atom_in_ranges_from_the_fermi_level": {"−1.5 to 0 eV": 1.04, "−0.3 to 0 eV": 0.78, "0 to 0.3 eV": 0.62, "0 to 1.5 eV": 0.91}, "shares_at_the_fermi_level_percent": {"Zr 4d": 44, "Ti 3d": 34, "N 2p": 1, "the rest": 21}, "states_at_the_fermi_level_per_eV_per_atom_of_its_element": {"Zr 4d": 0.43, "Ti 3d": 0.99, "N 2p": 0.026}}, "ground_state": {"method": "r²SCAN", "program": "our DFT code", "energy_above_hull_meV_per_atom": 77, "magnetic_order": "antiferromagnetic"}, "notes_on_the_results": {"notes": ["Within 1.5 eV of the Fermi level the density of states, per eV and atom and averaged over about 0.1 eV, is highest (1.42) at +1.30 eV. Within 1.5 eV of the Fermi level it is lowest (0.56) at +0.05 eV."]}, "run_times": {"this_property": ["Our DFT code, r²SCAN single point with density of states (10 atoms, 7×7×7 k-mesh, 13×13×13 k-mesh for the density of states, spin-polarised): 15 s on 16 vCPUs (AMD EPYC)."]}}